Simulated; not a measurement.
{"formula": "CuCdGaS3", "space_group": "Cm", "property": "point defect", "of": {"defect": "Li on Cd's site"}, "method": {"name": "r²SCAN supercell at one k-point, searched from several starting structures in PBEsol, corrected for its size, and set against HSE06's band edges", "program": "VASP 6.6.1, with our DFT code for the band edges and the permittivity, and pydefect 0.10.1 for the correction", "known_error": "Twenty-four acceptors' levels were 0.26 eV from measured ones on average, and mostly too deep; formation energies were 0.5 eV off for Schottky and Frenkel pairs, nearly all in halides, and a like calculation of neutral oxygen vacancies was 0.8 eV off."}, "notes": ["Charges from +1 to −1 were calculated, in a supercell of 48 atoms whose images lie 9.5 Å apart. There, at one mean-value k-point, away from Γ, VASP relaxed eight defect structures with PBEsol, and then, with r²SCAN, the best at each charge that the defect held. A relaxation stops, often at its first step in the second functional, once it is predicted to gain under 4 meV more in the first or 8 meV in the second, and that gain is counted. One that runs out of steps may have up to 50 meV left. The size correction (after Kumagai and Oba) uses a static permittivity of 9.8 to 11.1 by axis.", "Only the nearest neighbours are listed, so longer bonds may be left out.", "The remaining notes are on the crystal's structure and ground state.", "r²SCAN puts Cu's and Ag's filled d levels too high, so such a compound's gap is typically 0.6 to 1.1 eV too narrow, and can close."], "structure": {"cell": {"a": 12.859, "b": 3.847, "c": 5.548, "beta": 115.39}, "sites": [["Cu", "2a", 0, 0, 0], ["Cd", "2a", 0.3315, 0, 0.3166], ["Ga", "2a", 0.6579, 0, 0.6318], ["S", "2a", 0.1497, 0, 0.87], ["S", "2a", 0.5075, 0, 0.2279], ["S", "2a", 0.8307, 0, 0.6121]], "relaxed_in": "r²SCAN", "starting_structure": "a calculated one, made by putting other elements into a structure from the Materials Project or the Crystallography Open Database and relaxing it with the learned potential PET-OMat"}, "values": {"host_band_gap_eV": 1.42, "stable_charges": [0, -1], "transition_levels": [{"charges": "0/-1", "above_valence_band_eV": 0.07, "below_conduction_band_eV": 1.35, "kind": "shallow acceptor"}], "formation_energy_with_fermi_level_at_valence_band_top_eV": {"0": 0.56, "-1": 0.63}, "formation_energy_with_fermi_level_in_mid_gap_eV": -0.08, "growth_for_these_energies": {"favours_the_defect": "most", "chemical_potentials_from_elements_at_0_K_eV": {"Li": -1.95, "Cd": -0.98}, "in_equilibrium_with": ["the phases into which the crystal would decompose, in its place", "solid CdS from the Materials Project", "solid CuGaS₂ from the Materials Project", "solid Cu₂GaS₃ from Alexandria", "solid LiGaS₂ from the Materials Project"]}}, "ground_state": {"method": "r²SCAN", "program": "our DFT code", "energy_above_hull_meV_per_atom": 28, "magnetic_order": "none"}, "notes_on_the_results": {"notes": ["Aligned by the mean electrostatic potential, HSE06's valence-band top lies 0.68 eV below r²SCAN's, and its conduction-band bottom 0.17 eV above r²SCAN's, whose gap is 0.57 eV with the supercell's settings. Unless it is said below, a deep level stays put while those edges move, so its depth changes by that edge's shift.", "The level (0/−1) is shallow: no deeper state of its hole was found by a search that began in PBEsol, and a hydrogen-like model with a calculated band mass of 0.5 free-electron masses binds it by roughly 0.065 eV.", "At a charge of −1, it has 4 S at 2.41 to 2.50 Å, where Cd had 4 S at 2.51 to 2.58 Å.", "These energies put the crystal 28 meV per atom above its competing phases of other formulas, which is within the functional's error, so it is taken as level with them, which narrows the chemical potentials' range or fixes them.", "With the Fermi level less than 0.79 eV below the conduction-band bottom its energy is below zero, so it would form until it had pushed the Fermi level back."]}, "run_times": {"this_property": ["Our DFT code, r²SCAN single point (6 atoms, 64 k-points): 9 s on 4 vCPUs (AMD EPYC).", "Our DFT code, HSE06 single point with band energies (6 atoms, 135 k-points, bands at 1 k-point): 70 s on 16 vCPUs (AMD EPYC).", "Our DFT code, r²SCAN single point with band energies (6 atoms, 144 k-points, bands at 4 k-points): 10 s on 4 vCPUs (AMD EPYC).", "Our DFT code, r²SCAN DFPT Γ-point phonons, permittivity and Born charges with their ground state (6 atoms, 320 k-points, further k-points of its own for the field's response): 63 s on 16 vCPUs (AMD EPYC).", "pydefect, finite-size charge corrections, 10 runs: 2 to 3 s each on 4 vCPUs (AMD EPYC), summing to 25 s.", "Its runs, timed or not, include those on the perfect crystal, and any on an element, but not those behind its hull of competing phases."]}}